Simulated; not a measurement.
{"formula": "Ca2Al", "space_group": "Pnma", "property": "relaxed structure and formation energy", "method": {"name": "r²SCAN", "program": "dft", "known_error": "On alloys and other crystals with few anions or none in our tests, it missed measured formation enthalpies by 0.05 eV per atom and volumes by 1.5% on average. Its competing phases and elements may have used any of our builds. Put on one zero, their energies agreed within 0.13 meV per atom in nine of ten, but about one magnetic run in fifty ended in another state."}, "notes": ["A learned potential took the relaxation's first steps, and DFT finished it. No distortion of lower symmetry was looked for, except any that an order of spins or orbitals brings, so the crystal may be unstable against one.", "The hull is built from a list of measured and predicted phases of these elements, in the same method. Most of those were relaxed by a learned potential and then loosely by DFT, which in a few left the potential's cell as it was.", "The states at the Fermi level are averaged over about 0.1 eV.", "A label such as Ca1 counts that element's sites, in the structure's order.", "The formation energy is relative to fcc Ca and fcc Al.", "Our list of phases has no other structure of this formula, so none was compared."], "values": {"formation_energy_eV_per_atom": -0.177, "energy_above_hull_meV_per_atom": 36, "cohesive_energy_eV_per_atom": 2.76, "band_gap_eV": 0.0, "states_at_fermi_level_per_eV_per_atom": 0.74, "unenhanced_sommerfeld_coefficient_mJ_per_K2_per_mol_of_atoms": 1.74, "density_g_per_cm3": 1.94, "volume_Å3_per_atom": 30.61, "magnetic_order": "none", "dimensions_of_bonding": 3, "is_polar": false, "nearest_neighbours_Å": {"Ca–Al": 3.17}, "neighbours": {"Ca1": "5 Al (3 at 3.33 and 2 at 3.65 Å) and 8 Ca at 3.60 to 3.79 Å", "Ca2": "4 Al (1 at 3.17 and 3 at 3.24 Å) and 8 Ca at 3.60 to 3.85 Å", "Al": "9 Ca at 3.17 to 3.65 Å"}, "lowest_mixture_of_other_formulas": [{"formula": "Ca8Al3", "space_group": "P-1", "share_of_atoms": 0.786, "formation_energy_eV_per_atom": -0.185, "structure_is_from": "the Materials Project"}, {"formula": "Ca4Al5", "space_group": "P6_3/mmc", "share_of_atoms": 0.214, "formation_energy_eV_per_atom": -0.315, "structure_is_by_analogy": true}], "energy_above_that_mixture_meV_per_atom": 36}, "structure": {"cell": {"a": 7.115, "b": 5.275, "c": 9.786}, "sites": [["Ca", "4c", 0.0343, 0.25, 0.2004], ["Ca", "4c", 0.1741, 0.25, 0.5667], ["Al", "4c", 0.2232, 0.25, 0.889]], "relaxed_in": "r²SCAN", "before_relaxation": {"source": "a calculated one from the Alexandria database", "space_group": "Pnma", "cell": {"a": 7.081, "b": 5.263, "c": 9.807}, "sites": [["Ca", "4c", 0.0356, 0.25, 0.2008], ["Ca", "4c", 0.1729, 0.25, 0.5667], ["Al", "4c", 0.2197, 0.25, 0.8891]]}}, "notes_on_the_results": {"notes": ["The relaxed crystal is itself among the listed phases, one built by analogy with a form of Ca₂In.", "No lower state came from starting with parallel or opposed spins."]}, "run_times": {"relaxation_and_ground_state": ["The learned potential PET-MAD, first guess at the structure, which DFT may not use (12 atoms): 12 s on 4 vCPUs (AMD EPYC).", "r²SCAN single point, 6 runs (12 atoms): from 12 s (96 k-points, light settings) to 71 s (96 k-points, spin-polarised, light settings) on 4 vCPUs (Intel Xeon), summing to 4.1 min.", "r²SCAN single point, 4 runs: from 6 s (12 atoms, 240 k-points) to 15 s (24 atoms, 48 k-points, spin-polarised, light settings) on 16 vCPUs (AMD EPYC), summing to 37 s.", "r²SCAN relaxation (12 atoms, 108 k-points, 5 steps): 8 s on 16 vCPUs (AMD EPYC).", "r²SCAN single point with band energies (12 atoms, 120 k-points, bands at 138 k-points): 9 s on 16 vCPUs (AMD EPYC).", "Together these used 32 vCPU-minutes."]}}